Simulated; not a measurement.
{"series": "Crystals of M(tmeda)(CH2SiMe3)2 (tmeda is CN(C)CCN(C)C; CH2SiMe3 is C[Si](C)(C)[CH2-])", "what_changes": "the metal M, or the crystal's form", "about": "These values are gathered from the members' own records, and the series may have further members that aren't given here. A pair of members is compared in the methods that have both. The methods disagree on it if two put it in opposite orders, each by more than any stated margin, and it's otherwise too close to tell if one is within that margin. Signs are counted likewise. A percentage is null where the mean size is within the margin. Agreement between methods doesn't show that they're right.", "quantities": [{"quantity": "the static energy of sublimation, in kJ/mol", "methods_and_checks": ["Plane-wave PAW DFT in VASP 6.6.1, at 520 eV, without spin–orbit coupling. rev-vdW-DF2 relaxed the crystal, with its cell and in its starting symmetry unless a mode at Γ proved clearly unstable, and the free molecule. r²SCAN-D4, r²SCAN+rVV10 and, in all but the dearest crystals, PBE0-D4 are single points on those structures. The compound is taken to stay this crystal and to evaporate whole: melting, other crystal forms, the loss of a ligand and decomposition weren't calculated, so a value doesn't show that it can be sublimed. In a check against measurements, rev-vdW-DF2 met our marks for enthalpies and temperatures, but missed our mark for changes between like compounds. They're mostly halides, carbonyls, cyclopentadienyls and β-diketonates, with no amide or alkoxide. Some vibrations, single points and gases' shapes were redone after its first scores. On 69 measured crystals the enthalpy's mean error was 13% in rev-vdW-DF2, 13% in r²SCAN-D4, 19% in r²SCAN+rVV10 and 11% in PBE0-D4, with biases of +8%, +3%, +17% and +3%. Part of that is the measurements', as two of one compound differ by 13% on average, in the 39 that have several. In rev-vdW-DF2 the change between 92 like pairs was off by 14 kJ/mol (81% of its mean size), with the right sign in 40 of the 53 changes of 10 kJ/mol or more. On 29, the kelvins at which a measured pressure is reached were off by 8%, 12%, 8% and 12%, in that order of methods, and the pressures by a mean 1.0, 1.6, 1.0 and 1.7 powers of ten. For the 16 metal-organics, hypothetical packings included, log10 of the calculated pressure over the measured one averaged +1.2, +1.9, +0.1 and +2.4, and 9 M(acac)3's entropies of sublimation were 12 to 20% too high, which r²SCAN+rVV10's high enthalpies offset. Hypothetical packings were off by 24% in 25 enthalpies and 15% in 6 temperatures, in rev-vdW-DF2. The worst temperature, ZrBr4's, was off by -44%."], "members": [{"member": "Mn(tmeda)(CH2SiMe3)2 in C2/c, COD 4068862", "rev-vdW-DF2": 129.4, "r²SCAN-D4": 118.5, "r²SCAN+rVV10": 131.3, "PBE0-D4": 114.3}, {"member": "Co(tmeda)(CH2SiMe3)2 in C2/c, COD 4067623", "note": "The crystal has no energy in PBE0-D4, whose run failed.", "rev-vdW-DF2": 128.5, "r²SCAN-D4": 115.9, "r²SCAN+rVV10": 130.4}], "agreement": {"margin": 2.0, "all methods": {"on_each_member's_sign": {"agree": 2, "disagree": 0}, "on_each_pair's_order": {"agree": 0, "disagree": 0, "too_close_to_tell": 1}}, "r²SCAN-D4 against rev-vdW-DF2": {"on_each_member's_sign": {"agree": 2, "disagree": 0}, "on_each_pair's_order": {"agree": 0, "disagree": 0, "too_close_to_tell": 1}, "mean_difference": -11.8, "mean_absolute_difference_as_percent_of_the_mean_size": 9.1, "mean_absolute_difference_in_changes_between_members_as_percent_of_their_mean_size": null}, "r²SCAN+rVV10 against rev-vdW-DF2": {"on_each_member's_sign": {"agree": 2, "disagree": 0}, "on_each_pair's_order": {"agree": 0, "disagree": 0, "too_close_to_tell": 1}, "mean_difference": 1.9, "mean_absolute_difference_as_percent_of_the_mean_size": 1.5, "mean_absolute_difference_in_changes_between_members_as_percent_of_their_mean_size": null}}}]}